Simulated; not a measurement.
{"formula": "BaFeSi4O10", "space_group": "P4/ncc", "property": "relaxed structure and ground state", "method": {"name": "PBE", "program": "dft", "in_general": "The crystal is relaxed with density functional theory in a plane-wave PAW code, using PBE, a GGA functional, with spin. DFT starts from a learned potential's guess (PET-MAD or PET-OMat) where that lies near the starting structure, and from the starting structure too where the guess goes far. A few collinear magnetic orders are tried wherever a moment survives, and the relaxation keeps the starting symmetry unless such an order lowers it. All this is at 0 K, for perfectly ordered crystals, without zero-point energy, spin–orbit coupling, a Hubbard U or long-range dispersion forces."}, "caution": "Some of these results are doubtful; see the notes after them.", "structure": {"origin_choice": 2, "cell": {"a": 7.581, "c": 16.484}, "sites": [["Ba", "4b", 0.75, 0.25, 0], ["Fe", "4c", 0.25, 0.25, 0.0936], ["Si", "16g", 0.0151, 0.0679, 0.3447], ["O", "8f", 0.5313, 0.4687, 0.25], ["O", "16g", 0.002, 0.2182, 0.8627], ["O", "16g", 0.0219, 0.1182, 0.0919]], "relaxed_in": "PBE", "starting_structure": "a measured one from the Crystallography Open Database", "before_relaxation": {"space_group": "P4/ncc", "origin_choice": 2, "cell": {"a": 7.516, "c": 16.077}, "sites": [["Ba", "4b", 0.75, 0.25, 0], ["Fe", "4c", 0.25, 0.25, 0.092], ["Si", "16g", 0.0191, 0.0646, 0.3452], ["O", "8f", 0.5258, 0.4742, 0.25], ["O", "16g", 0.0025, 0.2223, 0.8623], ["O", "16g", 0.0254, 0.1085, 0.09]]}}, "values": {"volume_Å3_per_atom": 14.8, "density_g_per_cm3": 3.26, "formation_energy_eV_per_atom": -2.609, "band_gap_eV": 1.24, "least_direct_gap_eV": 1.24, "magnetic_order": "antiferromagnetic", "net_spin_moment_μB_per_formula_unit": 0.0, "largest_atomic_spin_moment_μB": 3.33}, "measured": ["Measured at an unlisted temperature: a = 7.516 Å and c = 16.077 Å (Hazen and Burnham, American Mineralogist 59, 1166, 1974; COD 9000418). The relaxed volume is 4.3% larger. In the measured cell, the relaxed fractional coordinates put every atom within 0.09 Å of its measured place."], "notes_on_the_results": {"notes": ["Relaxed BaFeSi₄O₁₀: space group P4/ncc, 64 atoms in the primitive cell, 14.80 Å³ per atom, 3.26 g/cm³", "Neighbours: Ba has 8 O (4 at 2.75 and 4 at 2.97 Å) [4 more O at 3.62 Å]. Fe has 4 O at 2.00 Å [FeO₄ square]. Si has 4 O (1 at 1.61, 1 at 1.62 and 2 at 1.65 Å) [SiO₄ tetrahedron, angles 105 to 115°]. O1 has 2 Si at 1.62 Å (176° apart). O2 has 2 Si at 1.65 Å (150° apart) and 1 Ba at 2.97 Å. O3 has 1 Si at 1.61 Å, 1 Fe at 2.00 Å (Si–O–Fe 132°) and 1 Ba at 2.75 Å. The shortest Si–Si distance is 3.19 Å, Fe–Si 3.30 Å and Ba–Si 3.54 Å.", "Formation energy: −2.609 eV per atom, from bcc Ba (space group Im-3m), ferromagnetic bcc Fe (space group Im-3m), Si (space group Fd-3m) and O₂ molecules.", "Magnetism: undecided, since the lowest states are too close to rank with confidence. One has a net moment of 4.0 μB per formula unit, and the results here are for another, which is antiferromagnetic, with no net moment. Spins are parallel out to 6.18 Å, and opposed in all of the Fe–Fe pairs at 7.44 Å and in none at 7.58 Å. The spins form (001) layers 3.1 to 5.2 Å apart, two up and two down. The moments within atomic spheres, whose radii are about 0.4 of each atom's shortest bond and so grow with it, are Fe ±3.33, O3 ±0.06 μB. With these spins parallel, the net moment is 4.00 μB per formula unit, which counts the spin outside the spheres too.", "This is the lowest state found from seven collinear starts. On the structure relaxed from parallel spins, rougher runs with fewer k-points give the states these energies in meV per Fe, by the share of Fe–Fe pairs that are opposed: half at 6.18 Å and half at 7.44 Å, −0.2; this order (none at 6.18 Å and all at 7.44 Å), −0.1; parallel, 0; all at 6.18 Å and all at 7.44 Å, +0.1. With the full k-points, and relaxed only where that promised a gain, this state lies 0.1 meV per Fe below parallel spins. Relaxing this order promised next to no gain, so its structure is the one to which the parallel start relaxed. The order that is lowest in the list has no final run to set against this one, so the pattern of the opposed spins is in doubt. The list leaves out further states, from +0.2 up.", "Band gap (PBE): 1.24 eV, direct, at a point near k = (0.37, 0.21, 0.25). The valence bands are as high at A, to within 0.01 eV. The conduction bands are as low at R, to within 0.01 eV. Here k is in the reciprocal axes of the conventional cell."], "on_the_method": {"caveats": ["Relaxing this order promised next to no gain, so its structure is the one to which the parallel start relaxed. The order that is lowest in the list has no final run to set against this one, so the pattern of the opposed spins is in doubt."]}}, "run_times": {"this_calculation": ["The learned potential PET-OMat, first guess at the structure, which DFT may not use (64 atoms): 10 s on 4 vCPUs (AMD EPYC).", "PBE single point, 4 runs (spin-polarised): from 17 s (64 atoms, 18 k-points) to 42 s (64 atoms, 75 k-points) on 16 vCPUs, summing to 1.9 min.", "PBE single point, 6 runs (64 atoms, 8 k-points, light settings): from 14 s to 26 s (spin-polarised) on 4 vCPUs (AMD EPYC), summing to 2.2 min.", "PBE relaxation (64 atoms, 18 k-points, spin-polarised, 6 steps): 24 s on 16 vCPUs (AMD EPYC).", "PBE single point with band energies, 2 runs (64 atoms, 75 k-points, spin-polarised): 42 s (bands at 19 k-points) and 55 s (bands at 35 k-points) on 16 vCPUs (AMD EPYC).", "Together these used 72 vCPU-minutes."]}}